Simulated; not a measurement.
{"formula": "Na3Ba7Pt2", "space_group": "Cmmm", "property": "plasma frequency and Fermi velocity", "method": {"name": "r²SCAN", "program": "The DFT code and BoltzTraP2 26.3.1", "known_error": "In our tests on 28 metals, its plasma frequencies missed the measured ones by 13% in the median and were mostly too high, most of all in the magnets Fe and FeSn, at 1.7 and 2.6 times the measured."}, "notes": ["BoltzTraP2 interpolated the bands from 440 irreducible k-points. The sums over the Fermi surface are at 300 K, without spin–orbit coupling. The plasma frequency is Drude's, unscreened. All electrons are taken to have one mean free path λ, which isn't calculated. Correlations that make electrons heavier are left out."], "structure": {"cell": {"a": 6.277, "b": 31.011, "c": 6.268}, "sites": [["Na", "2a", 0, 0, 0], ["Na", "4i", 0, 0.2047, 0], ["Ba", "2c", 0.5, 0, 0.5], ["Ba", "4i", 0, 0.3993, 0], ["Ba", "4j", 0, 0.1025, 0.5], ["Ba", "4j", 0, 0.2997, 0.5], ["Pt", "4j", 0, 0.3982, 0.5]], "relaxed_in": "r²SCAN", "starting_structure": "a calculated one from the Alexandria database"}, "values": {"plasma_frequency_eV": 2.32, "rms_fermi_velocity_1e5_m_per_s": 3.86, "resistivity_times_mean_free_path_1e-16_ohm_m2": 37.6, "lowest_plasma_frequency_eV": 1.97, "highest_plasma_frequency_eV": 2.56, "resistivity_times_mean_free_path_along_best_axis_1e-16_ohm_m2": 30.3, "resistivity_times_mean_free_path_along_worst_axis_1e-16_ohm_m2": 51.3}, "ground_state": {"method": "r²SCAN", "program": "dft", "energy_above_hull_meV_per_atom": 9, "magnetic_order": "none"}, "notes_on_the_results": {"notes": ["The plasma frequency is 2.56 eV along c, 2.38 along a and 1.97 along b, with a root mean square of 2.32. On their own k-mesh, these sums have 0.70 states per eV and atom at the Fermi level.", "The resistivity times λ is 30.3 × 10⁻¹⁶ Ω m² along c, 36.5 along a and 51.3 along b, with a harmonic mean of 37.6."]}, "run_times": {"this_property": ["r²SCAN single point with band energies, 7 runs (12 atoms, 80 k-points): from 16 s (bands at 35 k-points) to 85 s (bands at 440 k-points) on 16 vCPUs (Intel Xeon), summing to 6.3 min.", "BoltzTraP2, band interpolation and Boltzmann transport, 4 runs (12 atoms, 8 bands): from 2 s (35 irreducible k-points) to 4 s (440 irreducible k-points) on 4 vCPUs (AMD EPYC), summing to 12 s.", "Together these used 1.7 vCPU-hours."]}}